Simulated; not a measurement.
{"formula": "KCu4AsS4", "space_group": "P2_1", "property": "an insulator's quasiparticle gap, as photoemission measures it", "method": {"name": "G₀W₀, starting from the crystal as relaxed in r²SCAN", "program": "dft", "settings": {"start": "HSE06"}, "as_run": ["G₀W₀ from HSE06, by the DFT code, on the structure that r²SCAN relaxed in the DFT code, with the screening's full dependence on frequency and without spin–orbit coupling or phonons."], "by_quantity": ["band gap, least direct gap: G₀W₀ from HSE06"], "in_general": "One step of many-body perturbation theory corrects a starting functional's band edges for screened exchange and correlation. Excitons, phonons and spin–orbit coupling, which usually lower absorption edges, are left out. Started from r²SCAN it averaged 0.1 eV above 24 simple solids' measured gaps, and started from HSE06 0.3, scattering by 0.2. Those tests extrapolated the basis, where this calculation takes the DFT code's correction for it, and their errors needn't hold where compact d or f levels form a band edge. The DFT code calculates the quasiparticle levels. Our own scripts extrapolate them in k-points, apply the DFT code's correction for the incomplete basis, interpolate the corrections onto the crystal's denser bands, and for heavy atoms may estimate spin–orbit coupling from its effect in r²SCAN."}, "notes": ["G₀W₀ from HSE06, by the DFT code, on the structure that r²SCAN relaxed in the DFT code, with the screening's full dependence on frequency and without spin–orbit coupling or phonons."], "caution": "Some of these results are doubtful; see the notes after them.", "structure": {"cell": {"a": 6.498, "b": 6.388, "c": 9.571, "beta": 102.97}, "sites": [["K", "2a", 0.1749, 0, 0.1363], ["Cu", "2a", 0.1347, 0.4907, 0.3889], ["Cu", "2a", 0.2065, 0.143, 0.5462], ["Cu", "2a", 0.4242, 0.1156, 0.8739], ["Cu", "2a", 0.48, 0.8543, 0.514], ["As", "2a", 0.3014, 0.6392, 0.7474], ["S", "2a", 0.0375, 0.4421, 0.6017], ["S", "2a", 0.1138, 0.9059, 0.8082], ["S", "2a", 0.3438, 0.4379, 0.9481], ["S", "2a", 0.4391, 0.622, 0.341]], "relaxed_in": "r²SCAN", "starting_structure": "a measured one from the Crystallography Open Database"}, "values": {"band_gap_by_G₀W₀_from_HSE06_in_eV": 2.64, "least_direct_gap_by_G₀W₀_from_HSE06_in_eV": 2.66, "excess_of_the_least_direct_gap_over_the_band_gap_by_G₀W₀_from_HSE06_in_eV": 0.02}, "notes_on_the_results": {"notes": ["Band gap by G₀W₀: 2.64 eV, indirect, from Γ to the zone-boundary point k = (0, 0, 0.5). The least direct gap is 2.66 eV, at a point near k = (0.2, 0, −0.17). Other k-points, in another valley or along a flat band, lie so near an edge in energy that whether the gap is direct is too close to tell. Taken at face value, the valence band is 0.03 eV lower at a point near k = (0.27, 0, −0.25) than at Γ, and the conduction band is 0.02 eV higher at a point near k = (0.2, 0, −0.25) than at the zone-boundary point k = (0, 0, 0.5). Here k is in the reciprocal axes of the conventional cell.", "In HSE06, G₀W₀'s two edge states lie 2.27 eV apart. With bare exact exchange in place of HSE06's exchange and correlation they would lie 9.3 eV apart, so screening takes back 6.7 eV. The quasiparticles' weights Z are 0.75 at the top and 0.80 at the bottom.", "Convergence: 16 k-points, with the screening and the empty bands cut off at 100 eV, give an unconverged 2.19 eV between the final edge states. Extrapolating the mesh, from 8 and 16 points, changes that by −0.01 eV. The DFT code's own correction for the incomplete basis, taken from two further runs on that finer mesh, one without it and one with it and with the program's own choice of bands and screening cutoff, changes those states' separation by +0.46 eV. The numerical error is about ±0.25 eV, mostly from the basis. That error's share from the basis isn't measured for this crystal, but is taken as 40% of the correction, and at least 0.25 eV.", "The compact d levels of Cu converge very slowly with the basis in GW, so where they form a band edge, the gap rests on the DFT code's correction for that basis, and may be off by a few tenths of an eV. Spin–orbit coupling narrows r²SCAN's gap by 0.03 eV."], "on_the_method": {"caveats": ["The compact d levels of Cu converge very slowly with the basis in GW, so where they form a band edge, the gap rests on the DFT code's correction for that basis, and may be off by a few tenths of an eV.", "The numerical error is about ±0.25 eV, mostly from the basis. That error's share from the basis isn't measured for this crystal, but is taken as 40% of the correction, and at least 0.25 eV."], "uncertainty_of_the_calculation": {"band gap": "0.25 eV"}}}, "run_times": {"this_calculation": ["G₀W₀@HSE06 quasiparticle energies with their ground state (20 atoms, 8 k-points, 1,003 bands, 100 eV screening cutoff): 70 s on 16 vCPUs (AMD EPYC).", "G₀W₀@HSE06 quasiparticle energies with their ground state (20 atoms, 16 k-points, 1,003 bands, 100 eV screening cutoff): 2.0 min on 60 vCPUs (AMD EPYC).", "G₀W₀@HSE06 quasiparticle energies without the basis correction, with their ground state (20 atoms, 16 k-points, 1,003 bands, 100 eV screening cutoff): 78 s on 16 vCPUs (Intel Xeon).", "G₀W₀@HSE06 quasiparticle energies with the basis correction, with their ground state (20 atoms, 16 k-points, 638 bands, 100 eV screening cutoff): 69 s on 16 vCPUs (Intel Xeon).", "r²SCAN single point with band energies, 2 runs (20 atoms, 24 k-points): 25 s (bands at 3 k-points) and 26 s (bands at 2 k-points) on 4 vCPUs (Intel Xeon).", "r²SCAN+SOC single point with band energies (20 atoms, 24 k-points, with a search for the band edges over many further k-points): 55 s on 16 vCPUs (Intel Xeon).", "Together these used 3.3 vCPU-hours."]}}